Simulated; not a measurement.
{"material": "amorphous SiO₂/largely crystalline HfO₂ with an oxide layer of Pr, at 3.6×10¹⁴ cations/cm²", "family": "thinner and thicker dipole layers between amorphous silica and largely crystalline hafnia", "design": {"dopant": "Pr", "codopant": null, "share": 50, "cations": 4}, "added_cations_1e14_per_cm2": {"Pr": 3.63}, "method": "Learned potentials made this structure. NEP89 quenched the two films, and PET-MAD relaxed them, and then, with every mass set to 25 u, melted the middle of the stack at 5000 K, held it at 3200 K for 4.5 ps, cooled it to 1400 K in 9 ps and then to 100 K, and relaxed it. r²SCAN in our DFT code at 500 eV (PAW, Γ point, dipole correction) then relaxed it for up to 12 steps, towards 0.12 eV/Å. Atoms tagged 0 stayed where the potentials put them, and those tagged 2 moved as one body. The undoped stacks' and crystalline oxides' values were calculated beforehand in our DFT code, with the same PAW files. A threshold shift is the vacuum step of a blank, which is the same stack with a layer of HfO₂, less this stack's. The learned potential is poor for open 4f shells, so it melted La in place of Pr, and only the DFT relaxation tells the two apart. There Pr is trivalent, with its 4f electrons held in the core, so their levels are left out of the gap. The blank's layer has as many cations as this one. What HSE06 adds to the blank is taken from a blank with eight. No cell was tested for whether bonds still join the silica to the hafnia.", "check_against_measurements": "At this dose the method failed its check. With La, Al and Y, mean shifts from the blank were 0.165 V off, where predicting no shift gives 0.166, though the three came out in the measured order. From the stack with no layer, which wasn't the check's zero, they were 0.05 V off. The measured values were interpolated or scaled from other doses, and the other elements and quantities are unchecked at this one. No measured shift was compared for Pr.", "limits": "There is no silicon channel, gate metal or fixed charge, and the layer was put at the interface by hand. The potentials have no explicit long-range electrostatics. PET-MAD's energies favour large dipoles more than r²SCAN's do, so it probably exaggerates differences between layers. The slab's free faces can set its gap. The melt's height is fixed by an assumed volume for each oxide, which the added thickness mostly repeats.", "note": "This is one small glass. Its step scatters from glass to glass by 0.6 to 1.2 V, depending on the layer, so only the mean of many is a prediction. A state's shares are as our DFT code divides it among the atoms, and another division would give other shares.", "caution": "Some of these results are doubtful; see the notes after them.", "zero_of_the_shifts": "The blank only adds HfO₂ to HfO₂, which should shift nothing, yet its vacuum step lies 0.21 ± 0.05 V from that of the stack with no layer, for an unknown cause. So the zero of these shifts is unsure by about that much, and those from the blank were mostly more negative than the measured ones.", "threshold_shift_of_all_cells_V": {"mean": -0.309, "standard_error": 0.072, "cells": 127, "mean_from_the_stack_with_no_layer": -0.095}, "r2SCAN": {"vacuum_step_hafnia_less_silica_eV": -0.313, "slab_gap_eV": 3.935, "highest_filled_state_shares": {"Si": 0.0, "O": 0.96, "Hf": 0.04, "Pr": 0.0}, "lowest_empty_state_shares": {"Si": 0.01, "O": 0.4, "Hf": 0.56, "Pr": 0.03}, "threshold_shift_V": -1.033, "largest_force_left_eV_per_angstrom": 0.092, "dopants": {"Pr": {"effective_coordination_number": 6.02, "oxygen_bond_angstrom": 2.457, "share_of_its_oxygens_on_Si": 0.67, "share_of_its_oxygens_on_Hf": 0.62}}, "Si_O_Si_bridges": 38, "oxygens_on_one_Si": 20, "O_O_bonds": 0}, "structure_from_the_learned_potentials": {"cell_angstrom": [10.5, 10.5, 28.0], "elements": "Si O Si O O Si Si O Si O O O O Si O Si O O O O Si O Si O O Si Si Si O O O O Si O O Si O O O Si O O O Si O Si O O O O O O O Si Si O O O O O O O Si Si Si O Si O O Si O O Hf Hf Hf Hf Hf O O O Hf Hf O Hf Hf O O O O O O Hf O O O O O O Hf Hf O Hf O O O O O O Hf O O O Hf O Hf O Hf Hf O O O O O Hf O Hf O O O O O Hf Hf O Hf Hf O O O O O O O O O Pr O O O Pr O Pr Pr O", "tags": "1111001010010000000001011110000101010010101000101011001100011111111100112221222221112211211212121111121211121212221211212212121212211221211121221111111111", "positions_angstrom": [[7.914, 5.189, 9.003], [4.8, 1.959, 17.277], [6.748, 8.94, 13.729], [6.402, 7.468, 13.149], [0.617, 8.298, 5.874], [5.634, 7.336, 8.555], [3.808, 2.488, 16.053], [6.863, 6.361, 9.004], [9.864, 9.104, 11.862], [8.092, 10.269, 7.95], [0.619, 5.64, 6.01], [5.016, 8.008, 9.887], [3.835, 1.949, 5.384], [0.667, 4.243, 6.84], [4.625, 6.351, 7.729], [8.202, 0.136, 6.356], [4.425, 3.103, 7.625], [7.179, 9.641, 5.544], [0.771, 4.534, 8.438], [8.822, 2.155, 8.585], [4.677, 1.736, 8.464], [3.989, 1.382, 14.884], [8.435, 2.931, 7.218], [2.486, 8.734, 9.535], [6.49, 1.663, 15.065], [3.151, 6.441, 12.984], [3.023, 0.928, 10.986], [1.352, 7.004, 6.47], [7.817, 1.752, 6.233], [5.42, 7.312, 5.382], [9.778, 3.491, 6.518], [10.468, 9.212, 10.371], [3.579, 0.453, 6.027], [4.563, 3.897, 15.704], [2.006, 3.444, 6.407], [3.656, 8.483, 10.596], [9.753, 10.49, 5.876], [1.272, 7.04, 8.103], [3.235, 7.332, 11.631], [5.799, 8.831, 5.949], [3.75, 9.931, 11.395], [2.869, 7.014, 5.921], [0.636, 8.081, 15.332], [7.788, 0.97, 8.999], [6.238, 1.427, 8.788], [0.658, 9.84, 6.372], [7.957, 4.906, 10.627], [2.009, 0.063, 5.817], [9.285, 5.987, 8.599], [0.725, 9.852, 7.981], [7.903, 0.389, 10.463], [8.721, 7.981, 11.837], [3.978, 0.544, 7.605], [3.627, 3.347, 6.23], [0.433, 5.36, 12.056], [1.693, 0.635, 10.103], [5.976, 8.555, 7.542], [4.214, 4.76, 5.631], [7.401, 4.099, 7.741], [0.516, 3.793, 11.922], [0.521, 9.029, 13.004], [4.02, 1.772, 9.995], [7.877, 1.49, 15.858], [0.356, 5.99, 9.0], [7.788, 0.676, 12.044], [2.63, 1.474, 12.439], [1.204, 9.725, 9.483], [9.682, 5.792, 13.071], [4.566, 9.791, 5.466], [4.319, 6.324, 6.126], [9.281, 0.088, 12.496], [0.542, 6.135, 10.614], [6.955, 4.278, 21.086], [9.542, 2.525, 22.184], [4.292, 9.527, 22.177], [7.829, 6.131, 12.278], [9.544, 9.524, 22.182], [8.396, 0.778, 22.61], [5.546, 6.026, 20.601], [2.824, 6.027, 20.797], [1.708, 4.278, 21.088], [2.893, 6.084, 18.349], [2.273, 2.461, 16.57], [0.874, 3.892, 17.254], [9.542, 6.023, 22.184], [5.586, 4.28, 22.561], [7.813, 7.764, 18.68], [9.201, 1.234, 15.013], [0.336, 7.78, 22.55], [3.215, 10.026, 16.615], [0.306, 4.036, 15.23], [1.709, 7.778, 21.081], [6.669, 5.444, 16.827], [8.394, 4.278, 22.612], [6.669, 10.167, 12.672], [0.335, 4.273, 22.558], [4.406, 4.763, 18.402], [5.506, 9.206, 14.804], [9.993, 9.582, 14.845], [1.27, 0.552, 17.143], [1.819, 4.372, 18.922], [6.958, 7.772, 21.082], [3.353, 7.467, 14.219], [2.821, 2.53, 20.8], [2.186, 0.314, 18.829], [7.474, 0.032, 16.578], [10.027, 9.843, 17.129], [0.297, 2.52, 20.602], [5.797, 3.79, 17.634], [8.076, 6.024, 20.79], [1.685, 5.737, 16.667], [5.543, 2.536, 20.601], [6.959, 0.778, 21.082], [2.821, 9.528, 20.789], [8.31, 9.643, 18.195], [5.585, 0.779, 22.549], [5.343, 0.152, 16.256], [3.618, 9.204, 18.466], [8.395, 7.77, 22.61], [7.307, 4.155, 18.985], [8.071, 2.529, 20.796], [3.145, 7.781, 22.607], [1.122, 0.387, 15.019], [4.292, 2.529, 22.187], [2.15, 7.83, 19.016], [1.706, 0.777, 21.083], [7.981, 0.85, 19.078], [3.145, 0.776, 22.608], [9.235, 6.35, 16.329], [0.294, 9.529, 20.597], [5.586, 7.778, 22.553], [0.285, 6.152, 15.166], [8.895, 2.672, 18.826], [3.145, 4.281, 22.618], [4.294, 6.028, 22.186], [8.234, 5.918, 17.961], [5.544, 9.523, 20.594], [4.097, 7.424, 17.407], [7.858, 2.636, 17.017], [5.505, 9.744, 17.981], [0.301, 6.023, 20.604], [9.69, 4.482, 18.244], [0.335, 0.772, 22.556], [8.068, 9.525, 20.8], [6.908, 4.962, 13.582], [0.387, 2.324, 13.581], [8.157, 8.872, 14.521], [0.016, 2.03, 17.763], [1.583, 5.936, 13.11], [5.623, 3.155, 13.332], [7.52, 2.182, 12.417], [5.254, 6.439, 15.2], [2.873, 9.774, 13.98], [4.18, 5.242, 13.172]]}, "structure_after_r2SCAN": {"cell_angstrom": [10.5, 10.5, 28.0], "elements": "Si O Si O O Si Si O Si O O O O Si O Si O O O O Si O Si O O Si Si Si O O O O Si O O Si O O O Si O O O Si O Si O O O O O O O Si Si O O O O O O O Si Si Si O Si O O Si O O Hf Hf Hf Hf Hf O O O Hf Hf O Hf Hf O O O O O O Hf O O O O O O Hf Hf O Hf O O O O O O Hf O O O Hf O Hf O Hf Hf O O O O O Hf O Hf O O O O O Hf Hf O Hf Hf O O O O O O O O O Pr O O O Pr O Pr Pr O", "tags": "1111001010010000000001011110000101010010101000101011001100011111111100112221222221112211211212121111121211121212221211212212121212211221211121221111111111", "positions_angstrom": [[7.925, 5.196, 8.966], [5.208, 1.656, 17.038], [7.085, 8.643, 13.582], [6.65, 7.203, 12.976], [0.617, 8.298, 5.874], [5.634, 7.336, 8.555], [4.193, 2.158, 15.82], [6.863, 6.361, 9.004], [10.071, 8.873, 11.781], [8.092, 10.269, 7.95], [0.619, 5.64, 6.01], [5.109, 8.0, 9.917], [3.835, 1.949, 5.384], [0.667, 4.243, 6.84], [4.625, 6.351, 7.729], [8.202, 0.136, 6.356], [4.425, 3.103, 7.625], [7.179, 9.641, 5.544], [0.771, 4.534, 8.438], [8.822, 2.155, 8.585], [4.677, 1.736, 8.464], [4.363, 1.018, 14.671], [8.435, 2.931, 7.218], [2.648, 8.709, 9.462], [6.83, 1.497, 14.852], [3.45, 6.147, 12.822], [3.081, 0.882, 10.993], [1.352, 7.004, 6.47], [7.817, 1.752, 6.233], [5.42, 7.312, 5.382], [9.778, 3.491, 6.518], [10.646, 8.913, 10.275], [3.579, 0.453, 6.027], [4.894, 3.581, 15.406], [2.006, 3.444, 6.407], [3.747, 8.47, 10.601], [9.753, 10.49, 5.876], [1.272, 7.04, 8.103], [3.37, 7.368, 11.717], [5.799, 8.831, 5.949], [3.825, 9.905, 11.412], [2.869, 7.014, 5.921], [1.178, 7.882, 15.183], [7.788, 0.97, 8.999], [6.238, 1.427, 8.788], [0.658, 9.84, 6.372], [8.017, 4.792, 10.549], [2.009, 0.063, 5.817], [9.295, 6.014, 8.594], [0.725, 9.852, 7.981], [7.904, 0.254, 10.389], [8.909, 7.771, 11.766], [3.978, 0.544, 7.605], [3.627, 3.347, 6.23], [0.632, 5.136, 11.962], [1.724, 0.513, 10.174], [5.976, 8.555, 7.542], [4.214, 4.76, 5.631], [7.401, 4.099, 7.741], [0.573, 3.586, 11.737], [0.731, 8.788, 12.912], [4.028, 1.745, 9.979], [8.249, 1.257, 15.56], [0.367, 5.986, 8.999], [8.049, 0.498, 11.962], [2.794, 1.535, 12.408], [1.303, 9.626, 9.442], [9.976, 5.631, 13.043], [4.566, 9.791, 5.466], [4.319, 6.324, 6.126], [9.554, -0.092, 12.243], [0.653, 6.04, 10.593], [7.52, 3.932, 20.849], [10.107, 2.178, 21.948], [4.857, 9.181, 21.94], [8.104, 5.904, 12.245], [10.109, 9.178, 21.945], [8.96, 0.432, 22.373], [6.111, 5.679, 20.364], [3.389, 5.68, 20.56], [2.273, 3.931, 20.852], [3.415, 5.744, 18.162], [2.677, 2.1, 16.369], [1.356, 3.575, 17.067], [10.106, 5.677, 21.947], [6.151, 3.934, 22.324], [8.172, 7.399, 18.514], [9.556, 0.95, 14.717], [0.9, 7.433, 22.314], [3.684, 9.653, 16.436], [0.767, 3.807, 15.064], [2.273, 7.432, 20.844], [7.173, 5.108, 16.591], [8.959, 3.931, 22.376], [6.994, 9.959, 12.655], [0.9, 3.927, 22.321], [4.927, 4.436, 18.135], [5.825, 8.835, 14.652], [10.297, 9.282, 14.843], [1.659, 0.179, 17.021], [2.361, 4.023, 18.698], [7.522, 7.426, 20.845], [3.628, 6.949, 14.218], [3.386, 2.183, 20.564], [2.714, -0.007, 18.632], [7.848, -0.218, 16.204], [10.271, 9.53, 16.967], [0.862, 2.173, 20.366], [6.299, 3.447, 17.375], [8.641, 5.677, 20.554], [2.174, 5.44, 16.517], [6.108, 2.189, 20.364], [7.524, 0.431, 20.846], [3.386, 9.182, 20.552], [8.373, 9.314, 17.92], [6.149, 0.433, 22.312], [5.752, -0.118, 15.974], [4.164, 8.859, 18.272], [8.96, 7.424, 22.373], [7.774, 3.8, 18.746], [8.636, 2.183, 20.559], [3.71, 7.435, 22.371], [1.446, 0.069, 14.939], [4.857, 2.183, 21.95], [2.692, 7.524, 18.776], [2.271, 0.431, 20.846], [8.31, 0.541, 18.802], [3.71, 0.43, 22.371], [9.764, 6.138, 16.222], [0.859, 9.182, 20.36], [6.151, 7.432, 22.317], [0.801, 5.921, 15.046], [9.354, 2.318, 18.574], [3.709, 3.934, 22.381], [4.858, 5.682, 21.95], [8.695, 5.589, 17.779], [6.109, 9.177, 20.357], [4.665, 7.088, 17.244], [8.328, 2.337, 16.763], [6.124, 9.404, 17.7], [0.866, 5.676, 20.367], [10.159, 4.132, 18.041], [0.9, 0.426, 22.32], [8.633, 9.178, 20.563], [7.185, 4.733, 13.56], [0.726, 2.11, 13.443], [8.493, 8.496, 14.379], [0.47, 1.691, 17.554], [1.903, 5.588, 12.929], [5.862, 2.934, 13.136], [7.803, 2.01, 12.321], [5.668, 6.106, 15.024], [3.085, 9.249, 13.994], [4.528, 4.992, 12.729]]}, "notes_on_the_results": {"known_limit": "Where our DFT code holds a lanthanide's 4f shell in the core, it uses pslibrary's PAW files with an added f projector. That projector was set by agreement with VASP, so a repeat in VASP isn't wholly independent. "}, "run_times": ["melt and quench of 2 cells with the learned potential PET-MAD, 64 runs (154 atoms): 2,975 to 7,373 s each on 4 vCPUs (AMD EPYC, Intel Xeon).", "r²SCAN relaxation in our DFT code, 128 runs (154 atoms): 126 to 710 s each on 16 vCPUs (AMD EPYC, Intel Xeon).", "HSE06 single point in our DFT code, 4 runs (154 atoms): 412 to 942 s each on 16 vCPUs (AMD EPYC, Intel Xeon)."]}